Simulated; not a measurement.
{"formula": "RaSnS2", "space_group": "P2_1/c", "property": "electric field gradients and quadrupole couplings", "method": {"name": "r²SCAN+rVV10", "program": "dft", "known_error": "In our tests on 74 crystals, 83 quadrupole couplings of various elements lay typically 10% from the measured ones, and within 25% four times in five, though small ones can be far off."}, "notes": ["The gradients are for atoms at rest. Vzz is the tensor's principal value of largest size. A coupling is the size of eQVzz/h, for the isotope's tabulated quadrupole moment Q (Stone, IAEA, INDC(NDS)-0833, 2021). A site's number counts its element's sites in the structure's order.", "Spin–orbit coupling is left out, which can move the gradients at and beside Sn. In our tests it moved some heavy elements' by next to nothing, and Bi's in Bi₂Se₃ by over half.", "We haven't compared a gradient at Ra with measurement, so the known error doesn't cover it.", "The remaining notes are on the crystal's structure and ground state.", "Nearly all the compounds of Ra from which the hull is built are copies of like elements' compounds, so a missing competing phase is likelier than usual.", "The gap in r²SCAN+rVV10 is typically 20 to 30% too narrow, by our tests."], "caution": "Some of these results are doubtful; see the notes after them.", "values": {"sites": {"Ra": {"Vzz_1e21_V_per_m2": 19.2, "asymmetry": 0.3}, "Sn": {"Vzz_1e21_V_per_m2": -19.3, "asymmetry": 0.34}, "S1": {"Vzz_1e21_V_per_m2": 8.98, "asymmetry": 0.07, "Vzz_axis": "towards a neighbouring Sn", "isotope": "33S", "quadrupole_coupling_size_MHz": 15.1, "highest_NQR_line_MHz": 7.54}, "S2": {"Vzz_1e21_V_per_m2": -8.87, "asymmetry": 0.91, "Vzz_axis": "at 87° to its shortest bond (to Sn)", "isotope": "33S", "quadrupole_coupling_size_MHz": 14.9, "highest_NQR_line_MHz": 8.4}}}, "structure": {"cell": {"a": 6.184, "b": 12.432, "c": 6.422, "beta": 97.46}, "sites": [["Ra", "4e", 0.0659, 0.1185, 0.2585], ["Sn", "4e", 0.4506, 0.6335, 0.6975], ["S", "4e", 0.1404, 0.1252, 0.7662], ["S", "4e", 0.4159, 0.6655, 0.0927]], "relaxed_in": "r²SCAN+rVV10", "starting_structure": "a guess, made by putting other elements into another crystal's structure, with its cell estimated from like compounds, by learned potentials and a fit to DFT's volumes"}, "ground_state": {"method": "r²SCAN+rVV10", "program": "dft", "energy_above_hull_meV_per_atom": 0, "magnetic_order": "none"}, "notes_on_the_results": {"notes": ["By Löwdin's projections, S1's p orbital along the axis of Vzz holds 1.42 electrons, and the two across it 1.67 each on average; S2's p orbital along the axis of Vzz holds 1.72 electrons, and the two across it 1.49 each on average. These counts move charge from anions to cations, so they compare only between sites with like neighbours, and to about 0.03 electron. In our tests such counts followed large changes of a gradient, but not always those of about 10%.", "Where the asymmetry is near 1, Vzz's sign and axis say little."]}, "run_times": {"this_property": ["r²SCAN+rVV10 single point with electric field gradients (16 atoms, 84 k-points): 22 s on 16 vCPUs (Intel Xeon).", "r²SCAN+rVV10 single point (16 atoms, 84 k-points): 36 s on 16 vCPUs (Intel Xeon).", "Together these used 15 vCPU-minutes."]}}